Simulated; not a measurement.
{"formula": "Sr2ZnO3", "space_group": "Pnma", "property": "point defect", "of": {"defect": "Li on Sr's site", "site": ["Sr", "4c", 0.2196, 0.25, 0.9514]}, "method": {"name": "r²SCAN supercell at one k-point, searched from several starting structures in PBEsol, corrected for its size, and set against HSE06's band edges", "program": "VASP 6.6.1, with our DFT code for the band edges and the permittivity, and pydefect 0.10.1 for the correction", "known_error": "Twenty-four acceptors' levels were 0.26 eV from measured ones on average, and mostly too deep, and localised holes were up to 0.8 eV too deep; formation energies were 0.5 eV off for Schottky and Frenkel pairs, nearly all in halides, and a like calculation of neutral oxygen vacancies was 0.8 eV off."}, "notes": ["The remaining notes are on the crystal's structure and ground state.", "The gap in r²SCAN is typically 20 to 30% too narrow, by our tests."], "caution": "Some of these results are doubtful; see the notes after them.", "values": {"host_band_gap_eV": 4.3, "stable_charges": [0, -1], "further_charges_may_be_stable": true, "transition_levels": [{"charges": "0/-1", "above_valence_band_eV": 0.94, "below_conduction_band_eV": 3.35, "kind": "hole localised at the defect"}], "formation_energy_with_fermi_level_at_valence_band_top_eV": {"+1": 2.27, "0": 1.61, "-1": 2.55}, "formation_energy_with_fermi_level_in_mid_gap_eV": 0.41, "growth_for_these_energies": {"favours_the_defect": "most", "chemical_potentials_from_elements_at_0_K_eV": {"Li": -2.45, "Sr": -4.85}, "in_equilibrium_with": ["the phases into which the crystal would decompose, in its place", "O₂ gas at 1000 K and 1 bar", "solid SrO from the Materials Project", "solid SrZnO₂ from the Materials Project", "solid Li₆ZnO₄ from the Materials Project"]}, "unpaired_electrons": {"0": 1, "-1": 0}, "capture_of_a_carrier": {"charge_before": 0, "captures": "electron", "zero_phonon_line_eV": 3.35, "relaxation_energy_eV": 0.82, "mean_phonon_energy_meV": 50, "huang_rhys_factor": 16.5, "classical_barrier_to_nonradiative_capture_eV": 1.97, "emission_peak_if_radiative_eV": 2.54, "emission_width_at_300_K_eV": 0.55}}, "structure": {"cell": {"a": 7.222, "b": 3.485, "c": 13.917}, "sites": [["Sr", "4c", 0.0912, 0.25, 0.2175], ["Sr", "4c", 0.2196, 0.25, 0.9514], ["Zn", "4c", 0.1121, 0.25, 0.6248], ["O", "4c", 0.0197, 0.25, 0.4], ["O", "4c", 0.1655, 0.25, 0.7667], ["O", "4c", 0.363, 0.25, 0.5711]], "relaxed_in": "r²SCAN", "starting_structure": "a guess, made by putting other elements into another crystal's structure, and relaxing or resizing it with learned potentials"}, "ground_state": {"method": "r²SCAN", "program": "our DFT code", "energy_above_hull_meV_per_atom": 6, "magnetic_order": "none"}, "notes_on_the_results": {"notes": ["Charges from +1 to −1 were calculated, in a supercell of 96 atoms whose images lie 10.0 Å apart. There, at one mean-value k-point, away from Γ, VASP relaxed ten defect structures with PBEsol, and then, with r²SCAN, the best at each charge that the defect held. A relaxation stops, often at its first step in the second functional, once it is predicted to gain under 4 meV more in the first or 8 meV in the second, and that gain is counted. One that runs out of steps may have up to 50 meV left. The size correction (after Kumagai and Oba) uses a static permittivity of 12.6 to 13.7 by axis. Of two sites it is on the one that is lowest at a charge of −1, by 0.14 eV in PBEsol. Its other charges were started only there, and on another site its levels may differ.", "Aligned by the mean electrostatic potential, HSE06's valence-band top lies 0.79 eV below r²SCAN's, and its conduction-band bottom 0.22 eV above r²SCAN's, whose gap is 3.29 eV with the supercell's settings. Unless it is said below, a deep level stays put while those edges move, so its depth changes by that edge's shift.", "At the level (0/−1) the hole is localised on a single O (one with 4 Sr and 1 Zn neighbours). Its energy is taken from the orbital that it empties, in the distorted cell with that orbital filled, since r²SCAN would spread it out, and moves with the valence-band top from r²SCAN to HSE06. It isn't known whether the defect can turn positive, since no starting structure put a second hole into the first one's distortion.", "At a charge of −1, it has 3 O at 1.97 to 2.00 Å, where Sr had 7 O at 2.48 to 3.00 Å and 1 Zn at 3.03 Å (of which 1 Zn is now 3.79 Å away and 4 O are now 3.27 to 3.55 Å away), and lies 0.9 Å off the site. At a charge of 0 the defect has the localised hole. 50% of its orbital is on one O, with 18% on another O and 16% on one Zn nearby. The first O's bond to Zn, of 1.96 Å, hardly changes, and its 4 bonds to Sr, of 2.49 to 2.52 Å, lengthen by between 0.04 and 0.09 Å.", "At a charge of +1 it or the atoms near it can rearrange, but the best such structure that was found misses being stable by 0.66 eV where it comes nearest: it has 5 O at 1.90 to 2.90 Å and 1 Zn at 3.14 Å, where Sr had 7 O at 2.48 to 3.00 Å and 1 Zn at 3.03 Å (of which 2 O are now 3.05 to 3.22 Å away), and lies 0.5 Å off the site, and one O atom has moved 1.1 Å towards the defect's site, and two O have formed a bond of 1.55 Å.", "These energies put the crystal 6 meV per atom above its competing phases of other formulas, which is within the functional's error, so it is taken as level with them, which narrows the chemical potentials' range or fixes them.", "At a charge of 0 the defect can capture an electron from the conduction-band bottom, which frees 3.35 eV. The atoms then move, by 2.4 amu^½ Å in mass-weighted distance, and give 0.82 eV to phonons, so the emission peaks at 2.54 eV. Of that relaxation, 0.27 eV is the correction for the cell's size, mostly for the ions' polarisation beyond it. The motion and its forces are only those within the cell. By the forces that set off that motion, the phonons' mean energy is 50 meV, and so the Huang–Rhys factor is 17. That makes the band 0.47 eV wide at half its height in the cold, and 0.55 eV at 300 K. The two states' parabolas cross 2.0 eV up, which is the classical barrier to capture without light. Any error in HSE06's gap passes into these energies. Stiff modes rule the phonons' mean energy, so the Huang–Rhys factor is a lower bound. In our tests in GaN, this method's emission peaks were 0.15 to 0.9 eV too low.", "By this method a hole also traps itself in the perfect crystal, by 0.44 eV, so no more than the rest of its depth binds it to the defect.", "O₂ is taken as no richer than at 1000 K and 1 bar, and all else is at 0 K. With the Fermi level less than 1.74 eV below the conduction-band bottom its energy is below zero, so it would form until it had pushed the Fermi level back.", "Only the nearest neighbours are listed, so longer bonds may be left out. HSE06 often makes so wide a gap too narrow, by a few tenths of an eV or, in the widest, by over 2 eV, so levels may lie further from one edge or both than is given, and one just inside the true gap may be missed. The edges' error also passes into the formation energies of charged states, and of those with a shallow or localised carrier."]}, "run_times": {"this_property": ["Our DFT code, r²SCAN single point (24 atoms, 30 k-points): 18 s on 4 vCPUs (AMD EPYC).", "Our DFT code, HSE06 single point (24 atoms, 24 k-points): 64 s on 16 vCPUs (AMD EPYC).", "Our DFT code, r²SCAN single point with band energies (24 atoms, 72 k-points, bands at 4 k-points): 26 s on 4 vCPUs (AMD EPYC).", "Our DFT code, r²SCAN DFPT Γ-point phonons, permittivity and Born charges with their ground state (24 atoms, 30 k-points, further k-points of its own for the field's response): 78 s on 16 vCPUs (AMD EPYC).", "pydefect, finite-size charge corrections, 18 runs: 2 to 5 s each on 4 vCPUs, summing to 59 s.", "Its runs, timed or not, include those on the perfect crystal, and any on an element, but not those behind its hull of competing phases."]}}